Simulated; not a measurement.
{"formula": "WRh2Pd", "space_group": "Pmmn", "property": "orbital make-up of the electronic states", "method": {"name": "r²SCAN, with Löwdin's projections of the states", "program": "our DFT code", "known_error": "In our tests on 61 crystals, our DFT code and VASP agreed within 0.05 eV on a centre and 1 point on a share nine times in ten, but another choice of orbitals often changes a share by 10 to 60% of itself, and typically moves a centre by 0.1 eV, or by 0.3 for an early metal's d and 0.7 for a metal's p."}, "notes": ["Our DFT code projects the states on free atoms' orbitals, made orthogonal by Löwdin's method, and our own script averages over energy, so counts and shares are approximate.", "A shell's centre is the mean energy of the middle 80% of its filled states, over all its element's atoms, and its marks are the means around their 10% and 90% points. Its count includes its share of the bonds, so a formally empty shell has one too.", "Energies are from the Fermi level, and states are counted down to −12 eV, or −17 for W 5d. A shell may have gaps between its marks, so its centre is a mean and needn't be a level. Weight in a distant band can pull a mark far out, and the centre too.", "Densities of states are of both spins, and are converged to about 5%, except beside narrow peaks and in dips. Those at the Fermi level are averaged over about 0.1 eV, so beside a steep edge they take in its tail.", "The rest of the states lies in shells that aren't named, such as most elements' outer s, or in no orbital, as between the atoms. Most metals' empty p shells aren't projected on, so their neighbours' counts and shares take in part of that weight.", "These states are calculated without spin–orbit coupling, which would split W 5d."], "values": {"filled_shells": {"W 5d": {"electrons_per_atom": 4.7, "centre_eV": -3.33, "lower_mark_eV": -5.8, "upper_mark_eV": -0.9}, "Rh 4d": {"electrons_per_atom": 8.2, "centre_eV": -3.14, "lower_mark_eV": -5.6, "upper_mark_eV": -0.9}, "Pd 4d": {"electrons_per_atom": 9.1, "centre_eV": -3.91, "lower_mark_eV": -5.9, "upper_mark_eV": -1.4}}, "states_at_the_fermi_level_per_eV_per_atom": 0.66, "mean_states_per_eV_per_atom_in_ranges_from_the_fermi_level": {"−1.5 to 0 eV": 0.88, "−0.3 to 0 eV": 0.54, "0 to 0.3 eV": 0.68, "0 to 1.5 eV": 0.7}, "shares_at_the_fermi_level_percent": {"Rh 4d": 49, "W 5d": 24, "Pd 4d": 17, "the rest": 11}, "states_at_the_fermi_level_per_eV_per_atom_of_its_element": {"W 5d": 0.63, "Rh 4d": 0.64, "Pd 4d": 0.43}}, "structure": {"origin_choice": 2, "cell": {"a": 4.362, "b": 5.557, "c": 4.722}, "sites": [["W", "2a", 0.25, 0.25, 0.1786], ["Rh", "4e", 0.25, 0.0023, 0.6753], ["Pd", "2b", 0.25, 0.75, 0.1668]], "relaxed_in": "r²SCAN", "starting_structure": "a calculated one from the Alexandria database"}, "ground_state": {"method": "r²SCAN", "program": "our DFT code", "energy_above_hull_meV_per_atom": 41, "magnetic_order": "none"}, "notes_on_the_results": {"notes": ["Within 1.5 eV of the Fermi level the density of states, per eV and atom and averaged over about 0.1 eV, is highest (1.25) at the lower end of that range. Within 1.5 eV of the Fermi level it is lowest (0.50) at −0.15 eV."]}, "run_times": {"this_property": ["Our DFT code, r²SCAN single point with density of states (8 atoms, 448 k-points, 2,520-point k-mesh for the density of states): 26 s on 16 vCPUs (AMD EPYC)."]}}